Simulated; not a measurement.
{"formula": "Y2CoRh", "space_group": "Amm2", "property": "relaxed structure and formation energy", "method": {"name": "r²SCAN", "program": "dft", "known_error": "On magnetic metals in our tests, it missed measured formation enthalpies by 0.08 eV per atom and volumes by 2% on average. Its competing phases and elements may have used any of our builds. Put on one zero, their energies agreed within 0.13 meV per atom in nine of ten, but about one magnetic run in fifty ended in another state."}, "notes": ["A learned potential took the relaxation's first steps, and DFT finished it. No distortion of lower symmetry was looked for, except any that an order of spins or orbitals brings, so the crystal may be unstable against one.", "The hull is built from a list of measured and predicted phases of these elements, in the same method. Most of those were relaxed by a learned potential and then loosely by DFT, which in a few left the potential's cell as it was.", "In our tests the cohesive energies of 22 transition metals missed by 0.4 eV per atom on average, and a compound carries its elements' errors in proportion.", "The states at the Fermi level are averaged over about 0.1 eV.", "A label such as Y1 counts that element's sites, in the structure's order.", "The formation energy is relative to hcp Y (ferromagnetic in r²SCAN, unlike the real metal; the moments lower that metal by about 40 meV per Y atom), ferromagnetic fcc Co (lower in r²SCAN than its usual form) and fcc Rh.", "r²SCAN puts the magnetic metals Cr, Fe and Co too low in energy beside many of their compounds, so one that has been made can seem unstable, most of all where that element is among its competing phases. In our tests, the formation energies of CoSb, Co₂P, Zr₂Co, HfCo₂, FeGe, FeSi and Cr₃Si lay about 0.1 to 0.2 eV per atom above measured ones, but those of Pt's alloys with Cr or Fe (CrPt₃, FePt, FePt₃ and Fe₃Pt) lay about as far below.", "r²SCAN can give a metal moments that are too large, or that the real one lacks, and can choose the wrong order."], "values": {"formation_energy_eV_per_atom": -0.428, "energy_above_hull_meV_per_atom": 108, "cohesive_energy_eV_per_atom": 5.03, "band_gap_eV": 0.0, "states_at_fermi_level_per_eV_per_atom": 0.35, "unenhanced_sommerfeld_coefficient_mJ_per_K2_per_mol_of_atoms": 0.83, "density_g_per_cm3": 6.64, "volume_Å3_per_atom": 21.24, "magnetic_order": "antiferromagnetic", "kind_of_order_is_decided_in_this_method": true, "net_moment_μB_per_formula_unit": 0.0, "dimensions_of_bonding": 3, "is_polar": true, "nearest_neighbours_Å": {"Co–Rh": 2.53, "Y–Rh": 2.87, "Y–Co": 2.91}, "neighbours": {"Y1": "4 Rh at 2.87 Å, 3 Co (2 at 3.01 and 1 at 3.19 Å) and 6 Y (4 at 3.65 and 2 at 3.70 Å)", "Y2": "4 Co at 2.91 Å, 3 Rh (1 at 3.06 and 2 at 3.11 Å) and 6 Y (4 at 3.65 and 2 at 3.70 Å)", "Co": "2 Rh at 2.53 Å (103° apart) and 7 Y (4 at 2.91, 2 at 3.01 and 1 at 3.19 Å)", "Rh": "2 Co at 2.53 Å (103° apart) and 7 Y (4 at 2.87, 1 at 3.06 and 2 at 3.11 Å)"}, "shortest_distances_of_other_pairs_Å": {"Co–Co": 3.91, "Rh–Rh": 3.91}, "lowest_mixture_of_other_formulas": [{"formula": "Y5Rh3", "space_group": "P4/ncc", "share_of_atoms": 0.625, "formation_energy_eV_per_atom": -0.737, "structure_is_by_analogy": true}, {"formula": "Y3Co8", "space_group": "Im-3m", "share_of_atoms": 0.344, "formation_energy_eV_per_atom": -0.14, "structure_is_by_analogy": true}, {"formula": "YRh", "space_group": "Pm-3m", "share_of_atoms": 0.031, "formation_energy_eV_per_atom": -0.874, "structure_is_from": "the Materials Project"}], "energy_above_that_mixture_meV_per_atom": 108}, "structure": {"cell": {"a": 3.967, "b": 3.913, "c": 10.945}, "sites": [["Y", "2a", 0, 0, 0], ["Y", "2b", 0.5, 0, 0.2851], ["Co", "2a", 0, 0, 0.7086], ["Rh", "2b", 0.5, 0, 0.5647]], "relaxed_in": "r²SCAN", "before_relaxation": {"source": "a calculated one from the Alexandria database", "space_group": "Amm2", "cell": {"a": 4, "b": 3.966, "c": 10.518}, "sites": [["Y", "2a", 0, 0, 0], ["Y", "2b", 0.5, 0, 0.2907], ["Co", "2a", 0, 0, 0.7181], ["Rh", "2b", 0.5, 0, 0.5777]]}}, "notes_on_the_results": {"notes": ["Another structure of this formula, one built by analogy in space group Fm-3m, lies 61 meV per atom below the crystal. That structure has a formation energy of −0.489 eV per atom and 19.8 Å³ per atom, and is listed with 4 atoms in its primitive cell. On its own mesh of k-points, that structure's gap is zero in r²SCAN."]}, "run_times": {"relaxation_and_ground_state": ["The learned potential PET-OMat, first guess at the structure, which DFT may not use (4 atoms): 9 s on 4 vCPUs (AMD EPYC).", "r²SCAN single point, 11 runs: from 10 s (4 atoms, 420 k-points, light settings) to 64 s (8 atoms, 200 k-points, spin-polarised, light settings) on 4 vCPUs (Intel Xeon), summing to 5.7 min.", "r²SCAN single point, 2 runs (8 atoms, spin-polarised): 19 s (270 k-points, light settings) and 19 s (486 k-points) on 16 vCPUs (Intel Xeon).", "r²SCAN relaxation, 3 runs (spin-polarised): from 15 s (4 atoms, 480 k-points, 7 steps) to 97 s (8 atoms, 240 k-points, 5 steps) on 16 vCPUs (Intel Xeon), summing to 2.7 min.", "r²SCAN single point with band energies (8 atoms, 486 k-points, bands at 219 k-points, spin-polarised): 16 s on 16 vCPUs (AMD EPYC).", "Together these used 81 vCPU-minutes."]}}